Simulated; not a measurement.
{"step": "BH2Br* → BHBr* + H*", "face": "Mo(111)", "about": "Part of a network of reactions for the thermal atomic layer deposition of Mo on itself. The slab was cut from the crystal at rev-vdW-DF2's lattice (a = 3.149 Å), and is 9.7 Å thick, with its lowest 50% of atoms held. In rev-vdW-DF2 its surface energy is 8% above that of the lowest face that was tried, (110). In rev-vdW-DF2's tests of this slab with Cl, CO and an adatom, a finer k-mesh than the energies' moved an energy of adsorption by up to 0.03 eV (1.5%), a wider cell (where the site was the same) by 0.010 eV (0.6%), and more held layers by 0.06 eV (3.7%), where the percentages are of those energies' mean size.", "method": "Plane-wave PAW DFT in our DFT code. rev-vdW-DF2 made the structures and vibrations, from starts that learned potentials proposed, and r²SCAN+rVV10, optB88-vdW and RPBE are single points on those structures. optB88-vdW is close kin to rev-vdW-DF2, so their agreement shows little, and RPBE has no dispersion, so it binds large fragments too weakly. A star marks what is adsorbed. Each fragment is alone in its cell on a clean face, where a film that grows is crowded and rough. Energies are electronic, with no zero-point energy unless they say so. The slab is Mo84, with its lowest 42 atoms held, in a cell of 1.20 nm² by 25 Å, with a dipole correction. Its k-mesh is 2×2 shifted for structures and 3×3 shifted for energies, which are extrapolated from a Gaussian smearing of 0.2 eV. Each energy had a search for lower electronic states. rev-vdW-DF2's also tested for a magnet, and the other methods have spin only where it found one. Wavenumbers are with the slab held still, so by the reduced mass the stretch of a bond to one of its atoms is too low, by up to about half where that atom is much the lighter. Reactants and products are each at their lowest found, and apart, from runs that aren't among those timed here. Free molecules and solids were relaxed in rev-vdW-DF2 too, in cells and meshes of their own, and each method has one cutoff for them and the slab. Atoms count as bonded within 1.22 times the sum of their covalent radii plus 0.1 Å, and hollows of different stacking aren't told apart.", "search": "The learned potential PET-MAD began 36 scans and 80 guesses with the bonds half made, and refined the lowest. DFT tried 1 of the lowest paths, and a lower one may exist. Moves between sites and conformers are taken to be faster than the step. One calculator jumped between all these structures, which is the likely cause of any warning on its trajectory's energy.", "known_errors": ["Against 15 barriers of small molecules on Ru, Rh, Ir and NiAl, derived from measurements (three are those of functionals that match molecular beams, one of them RPBE), the mean absolute error was 0.41 eV (46% of the mean size) in rev-vdW-DF2, 0.50 (55%) in r²SCAN+rVV10, 0.35 (39%) in optB88-vdW and 0.16 (18%) in RPBE. On average rev-vdW-DF2 put the 7 from the gas 0.56 eV (77%) too low, the 5 splittings on the surface 0.29 eV (31%) too low and the 3 recombinations 0.28 eV (22%) too high. In rev-vdW-DF2, 29 differences between them of over 0.2 eV (0.87 on average) were 58% off, and 86% had the right sign. So rev-vdW-DF2 missed our pass mark (0.2 eV and 25%, with differences under 50% off and 85% right in sign). RPBE met it. Trends between faces are barely tested. No measured case had a halogen, a precursor or a large ligand, or was on Mo or a silicide.", "A random 162 steps were searched again on PET-MAD alone, about three times as hard and from another seed. In rev-vdW-DF2 its top was over 0.1 eV lower (about 14% of a typical barrier) in 24, and that much higher in 11. Only 10 of the lower ones were converged saddles that lead to the products, and those were at most 0.5 eV lower.", "As a test of the program alone, VASP made r²SCAN+rVV10 single points on the same structures for 1099 steps of smaller fragments without spin. Its barriers differed from our DFT code's by a mean 0.004 eV (0.6% of their mean size), and by at most 0.03."], "outcome": "On the lowest proposed path DFT couldn't converge this step's saddle, so the barrier is only an estimate, which may be too high or too low. The top is no stationary point: DFT relaxed it with its reacting coordinates held where PET-MAD's path was highest, and with springs on any other bond within the adsorbate that was about to part. Its distances from the slab were held too, as a first relaxation slid away from that point or was otherwise unsound. ", "in_rev-vdW-DF2": {"apart": {"H*": "H to 2 Mo"}, "at_the_top": {"bonds_to_the_slab_Å": {"B1–Mo(s)": [2.18, 2.45, 2.71], "H2–Mo(s)": [2.0], "H3–Mo(s)": [1.93], "Br4–Mo(s)": [2.65]}, "own_bonds_Å": {"B1–H2": 1.26, "B1–H3": 1.33, "B1–Br4": 2.08}, "bader_charge_e": -0.77, "bader_charges_e": {"B1": 0.74, "H2": -0.57, "H3": -0.46, "Br4": -0.49}, "work_function_eV": {"clean": 4.27, "with_it": 4.25}, "d_band_centre_of_the_bonded_atoms_when_clean_eV": -0.13, "largest_move_of_a_slab_atom_Å": 0.16, "wavenumbers_cm-1": "32 73 136 160 390 468 546 780 1126 1226 1592 2045", "structure_Å": "B1 0.00 0.00 1.22; H2 -1.14 0.13 1.75; H3 0.41 -1.27 1.23; Br4 1.25 0.96 2.58; Mo(s) 0.53 -0.95 -0.67; Mo(s) -2.14 -0.34 0.09; Mo(s) 2.20 1.13 0.11"}}, "notes": ["BH2Br* has no energy, as it relaxed to BH2* + Br*.", "BHBr* has no energy, as it relaxed to BH* + Br*.", "No barrier was sought between the gas and its adsorbed state."], "run_times": ["a search for a fragment's poses with the learned potential PET-MAD (88 atoms): 243 s on 16 vCPUs (AMD EPYC).", "a search for a step's saddles with the learned potential PET-MAD (88 atoms): 2,519 s on 16 vCPUs (AMD EPYC).", "rev-vdW-DF2 search for a saddle and its ends in our DFT code, with the learned potential PET-MAD choosing the steps (88 atoms): 736 s on 16 vCPUs (AMD EPYC).", "rev-vdW-DF2 relaxation of a slab in our DFT code (84 atoms): 71 s on 16 vCPUs (Intel Xeon).", "rev-vdW-DF2 single point on a slab in our DFT code, with a search for lower electronic states, 3 runs (84 to 88 atoms): 55 to 1,609 s each on 16 vCPUs (AMD EPYC, Intel Xeon).", "r²SCAN+rVV10 single point on a slab in our DFT code, with a search for lower electronic states, 2 runs (84 to 88 atoms): 183 to 436 s each on 16 vCPUs (AMD EPYC, Intel Xeon).", "optB88-vdW single point on a slab in our DFT code, with a search for lower electronic states, 2 runs (84 to 88 atoms): 81 to 108 s each on 16 vCPUs (AMD EPYC, Intel Xeon).", "RPBE single point on a slab in our DFT code, with a search for lower electronic states, 2 runs (84 to 88 atoms): 96 to 168 s each on 16 vCPUs (AMD EPYC, Intel Xeon).", "rev-vdW-DF2 relaxation of a held top in our DFT code, with the learned potential PET-MAD choosing the steps (88 atoms): 139 s on 16 vCPUs (AMD EPYC).", "rev-vdW-DF2 force constants of an adsorbate by finite differences in our DFT code (88 atoms): 919 s on 16 vCPUs (Intel Xeon)."]}